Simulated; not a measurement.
{"formula": "Ca2YVO6", "space_group": "P2_1/c", "property": "large polarons", "method": {"name": "r²SCAN, by Fröhlich's model and Feynman's solution of it, from the band masses, the Born charges and the vibrations at Γ", "program": "dft", "known_error": "In our tests on six simple semiconductors and halides, the electrons' coupling lay within 20% of the value that follows from measurements in five (listed by Devreese, arXiv:cond-mat/0004497) and was half of it in CuCl (whose measured phonon we took from memory), and holes, edges of d or f bands and compounds of Pb, Bi or Po weren't tested."}, "notes": ["Masses are in electron masses, at the polar phonons' energy from each band edge, and α is the Fröhlich coupling. The model leaves out short-range forces, which can trap a carrier whatever its α.", "Here k is in the reciprocal vectors of the cell that is given.", "The remaining notes are on the crystal's structure and ground state.", "In our tests on thirteen oxides of pentavalent V, the gap in r²SCAN was from 13% narrower than the measured one to 30% wider, and more often wider."], "caution": "Some of these results are doubtful; see the notes after them.", "values": {"electron_frohlich_coupling": null, "electron_polaron_binding_meV": null, "electron_polaron_mass_m_e": null, "hole_frohlich_coupling": null, "hole_polaron_binding_meV": null, "hole_polaron_mass_m_e": null, "mean_longitudinal_polar_phonon_meV": 76}, "structure": {"cell": {"a": 5.474, "b": 5.692, "c": 9.544, "beta": 124.45}, "sites": [["Ca", "4e", 0.264, 0.0557, 0.7481], ["Y", "2a", 0, 0, 0], ["V", "2d", 0.5, 0, 0.5], ["O", "4e", 0.1702, 0.0392, 0.2732], ["O", "4e", 0.2727, 0.6815, 0.05], ["O", "4e", 0.3837, 0.2238, 0.0601]], "relaxed_in": "r²SCAN", "starting_structure": "a guess, made by putting other elements into a known structure and scaling its cell"}, "ground_state": {"method": "r²SCAN", "program": "dft", "energy_above_hull_meV_per_atom": 111, "magnetic_order": "none"}, "notes_on_the_results": {"notes": ["ε∞ is 5.34 and ε₀ is 96.3, and 1/ε∞ − 1/ε₀, as a mean over directions, is 0.177. The longitudinal polar modes that screen most lie between 53 and 89 meV.", "Electrons, at Γ: the conductivity mass is 1.3, and α uses ⟨√m⟩² = 1.5. Summed over the polar modes, α is 2.93, and with a mean phonon of 75 meV the length √(ħ/2mω) is 5.9 Å. That is only a few atomic spacings, so the model's values are rough, and the carrier may well trap itself and hop. The polaron is bound by 230 meV, and its mass is 2.5. By direction and band, the masses run from about 0.94 to 4.0 or more, so one mass stands for them only roughly. None of these numbers for the electrons counts as a value, since in r²SCAN another valley at the zone-boundary point k = (0.5, 0.5, −0.5), or a flat stretch of the band, lies within 0.05 eV of their edge, and the model leaves that out.", "Holes, at the zone-boundary point k = (0.5, 0, 0): the conductivity mass is 4.1, and α uses ⟨√m⟩² = 7.2. Summed over the polar modes, α is 6.41, and with a mean phonon of 76 meV the length √(ħ/2mω) is 2.6 Å. The polaron is bound by 553 meV, and its mass is 550. With the band's anisotropy, the coupling is taken to add to the polaron's mass as α = 10.34 would in a round band. By direction and band, the masses run from about 1.5 to 22 or more, so one mass stands for them only roughly. The polaron's binding and mass are unsure, since so strongly coupled a carrier may well trap itself and hop, which a large polaron's model doesn't describe. None of these numbers for the holes counts as a value, since in r²SCAN another valley at a point near k = (0.12, 0.36, −0.57), or a flat stretch of the band, lies within 0.05 eV of their edge, and the model leaves that out."]}, "run_times": {"this_property": ["r²SCAN DFPT Γ-point phonons, permittivity and Born charges with their ground state (20 atoms, 75 k-points, further k-points of its own for the field's response): 1.9 min on 16 vCPUs (Intel Xeon).", "r²SCAN DFPT Γ-point phonons with their ground state (20 atoms, 240 k-points): 3.5 min on 16 vCPUs (Intel Xeon).", "r²SCAN single point with band energies, 2 runs (20 atoms, 36 k-points, bands at 105 k-points): 12 to 16 s each on 16 vCPUs (Intel Xeon).", "r²SCAN single point with band energies, 4 runs (20 atoms, 36 k-points): from 9 s (bands at 5 k-points) to 16 s (bands at 22 k-points) on 4 vCPUs (Intel Xeon), summing to 51 s.", "Together these used 98 vCPU-minutes."]}}